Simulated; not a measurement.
{"defect": "interstitial F", "place": "6.3 Å into the amorphous InGaZnO₄ from interface 2, amorphous InGaZnO₄ over amorphous Al₂O₃", "stack": "amorphous Al₂O₃ on amorphous InGaZnO₄", "series": ["interstitial F in a stack of amorphous Al₂O₃ on amorphous InGaZnO₄, by its depth at interface 1, amorphous InGaZnO₄ under amorphous Al₂O₃"], "model": "The clean cell has 270 atoms and is 11.0 × 11.0 Å in the plane. It repeats 14 Å of amorphous InGaZnO₄ and 11 Å of amorphous Al₂O₃, with no vacuum. The periodic stack has 14 Å of amorphous InGaZnO₄ and 11 Å of amorphous Al₂O₃, with two abrupt interfaces and no hydrogen. Both glasses were melted and quenched together, with walls to keep their cations from mixing, on the learned potential NEP89, and then annealed on the learned potential PET-MAD, while a restraint kept the layers from polarising along the normal. This one was chosen from 8 that r²SCAN relaxed, by their energies, gaps, built-in fields and odd coordinations. r²SCAN aged it by keeping whichever of 630 local disturbances lowered it, and relaxed its atoms and its period at a fixed area. The disorder of so small a cell leaves a built-in field of about 0.4 V/nm in the amorphous InGaZnO₄, in r²SCAN. It is one model of many possible local structures.", "method": "Plane-wave PAW DFT in our DFT code, with waves that fade out about a cutoff of 510 eV and end at 561, the one k-point (¼, ¼, ¼) and 0.01 eV of Gaussian smearing. The meta-GGA r²SCAN and the screened hybrid HSE06 each relaxed all the atoms, at a fixed lattice. The learned potential PET-MAD, which knows no charge, relaxed 74 starts near this site and proposed 23 forms. Rough neutral single points, and then the relaxed states' orbitals, suggested which charges could be stable with the Fermi level between about -0.2 and 2.9 eV on HSE06's scale below. No charge past ±4 was tried, nor past ±2 in a cell that differs from the clean one only by an O atom or an added H. r²SCAN relaxed the likeliest forms, and some that were built by rule, with the charge +1, 0 or −1. In each charge that it held, it also relaxed any new form among the lowest two that another learned potential found from those forms and 32 or more distortions. That search had two rounds, whose starts and forms are counted together, repeats included. The second had more and other distortions, and handed up to twice as many forms to r²SCAN. HSE06 relaxed the lowest of them and further starts, with the charge +1, 0 or −1. Each charge's lowest state was then solved again, in every functional, with a free spin and a search for lower electronic states. A charge counts only if it stays at the defect. Its periodic images are removed by this study's own solution of Komsa and Pasquarello's model, with a Gaussian charge and a fitted dipole between layers of calculated permittivity, lined up at the far atoms. As a check, HSE06 relaxed each state again in a cell of twice the area, without that search. A layer's band edges are calculated apart, in the same functional on a k-mesh, and lined up by the potential at its inner atoms. They are the bulk material's, and lack a thin layer's confinement, though a monolayer's are those of the lone sheet. A crystal's have r²SCAN's shift from spin–orbit coupling, which nothing else has, and a glass's lie in the tails of its bands. No energy has vibrations or temperature.", "known_errors": "Against 10 measured levels of dangling bonds at Si and SiC under SiO₂, HSE06 was 0.58 eV off on average (28% of the gap). That failed our check, as it did no better between like cases than predicting no change. On Si its +1/0 levels were on average 0.31 eV too low (28%), and its 0/−1 levels 0.13 eV too high (12%). On SiC those of a C adatom over a second-layer C, which may not be the measured centre, were 2.01 eV too high (62%). Against 46 measured levels of main-group defects in bulk crystals, placed in the middle of such stacks' channels, HSE06 gave a value for 43, and was 0.13 eV off on average (7% of the gap). That missed our marks, but beat predicting no change between like cases. Against 24 measured levels of transition metals placed likewise, HSE06 was 0.18 eV off on average (13% of the gap). That passed our check. Against 9 measured levels in insulators, which are less surely assigned, HSE06 gave a value for 7, and was 0.54 eV off on average (8% of the insulator's calculated gap), mostly too low. That missed our marks, but beat predicting no change between like cases. Against 36 measured valence offsets at insulators, HSE06 was 0.73 eV off on average (36% of their size), mostly too low. That missed our marks, but beat predicting no change between like cases. HSE06's isotropic hyperfine couplings were a median of 22% from 9 measured ones. That missed our marks, but beat predicting no change between like cases. This stack's HSE06 barrier for holes from amorphous InGaZnO₄ into amorphous Al₂O₃, as a mean over its interfaces, is 1.21 eV (127%) under one laboratory's measurement, and has the opposite sign, so which side's band edge is the higher is probably wrong here. A 4×4 k-mesh moved r²SCAN's formation energies of seven defects by up to 0.03 eV (about 1%) in a stack on Si that is 12 Å wide, and a Si vacancy's by 0.18 eV (about 5%) in one of 11 Å. The search for forms had one round unless the method says two, and it can miss a lower one, above all in a glass. After one round, a harder search put some charge over 0.1 eV lower in r²SCAN in 18 of 70 random defects, by 0.55 eV on average (19% of those formation energies) and up to 1.3. After two, a third round did so in 8 of 50 others, by 0.47 eV on average (23% of those formation energies) and up to 1.0. A state with fewer than two unpaired electrons had our DFT code's light search for lower electronic states, and its standard one lowered none of 180 such states. In 139 defects, VASP's r²SCAN levels on the same structures differed by 0.02 eV on average (0.8% of the first layer's HSE06 gap).", "notes": ["In HSE06 these atoms have left their sites in the clean stack, by up to 2.4 Å: in charge −1, O75. The energies and levels of such a charge include that rearrangement.", "In HSE06's charge −1 the stack has rebonded well beyond the defect, and an atom over 5 Å away has moved by over 1 Å. Its energy and levels include that rearrangement.", "In HSE06's charge +1 the stack's own anions have bonded to each other (O140–O242), which takes two holes. A level that makes such a bond may be the stack's own, and the search reaches it beside only some defects.", "In HSE06's charge −1 the added atom has pushed one of the stack's own over 2 Å away. The place given is the added atom's, and the trap may lie several Å from it.", "In HSE06's charge −1 the atoms that have moved or rebonded reach nearly or right across the cell, so that form may need its own periodic images. A cell of twice the area gave no check of it.", "In charge −1 it lies 6.5 Å into the amorphous InGaZnO₄ from interface 1, amorphous InGaZnO₄ under amorphous Al₂O₃.", "In HSE06 the valence band of amorphous Al₂O₃ reaches into the gap of amorphous InGaZnO₄, to 0.07 eV, so a level or a Fermi level under that lies in that band."], "conventions": "Edges, levels and orbitals count from each functional's own valence edge of amorphous InGaZnO₄, where that layer comes nearest to the defect. A formation energy has the Fermi level there, and exchanges atoms with F₂ molecules. Atoms keep their numbers in the clean stack. The near atoms' places count from the defect's centre, with z across the layers. Each is at its periodic image nearest that, so a bond may cross the cell's edge. An IAO charge is an atom's charge in our DFT code's intrinsic atomic orbitals. A distortion includes any shift of whole layers against each other, which so small a cell can exaggerate.", "band_edges_eV": {"HSE06": {"amorphous InGaZnO₄": {"valence": 0.0, "conduction": 2.62}, "amorphous Al₂O₃": {"valence": 0.07, "conduction": 5.51}}, "HISS": {"amorphous InGaZnO₄": {"valence": 0.0, "conduction": 3.55}, "amorphous Al₂O₃": {"valence": 0.0, "conduction": 6.5}}, "TASK": {"amorphous InGaZnO₄": {"valence": 0.0, "conduction": 2.47}, "amorphous Al₂O₃": {"valence": -0.05, "conduction": 6.07}}, "r²SCAN": {"amorphous InGaZnO₄": {"valence": 0.0, "conduction": 1.51}, "amorphous Al₂O₃": {"valence": 0.04, "conduction": 4.41}}}, "lowest held charges as the Fermi level rises through the gap of amorphous InGaZnO₄": {"HSE06": ["+1", "−1"], "HISS": ["+1", "−1"], "TASK": ["+1", "−1"], "r²SCAN": ["+1", "−1"]}, "charge_transition_levels": [{"charges": "+1/0", "eV": {"HSE06": 1.98, "HISS": 2.58, "TASK": 0.75, "r²SCAN": 0.81}, "against amorphous InGaZnO₄": {"in the gap": ["HSE06", "HISS", "TASK", "r²SCAN"]}, "in_HSE06": {"both_charges_can_be_the_lowest": false, "mass_weighted_distortion_angstrom_root_u": 6.3, "note": "The two charges differ in their bonds, so the distortion and any relaxation energy include that rebonding, which may have a barrier.", "from the edges of amorphous InGaZnO₄, eV": {"over_valence": 1.98, "under_conduction": 0.65}, "from the edges of amorphous Al₂O₃, eV": {"over_valence": 1.91, "under_conduction": 3.53}, "eV in a cell of twice the area": 1.95}}, {"charges": "+1/−1", "eV": {"HSE06": 1.38, "HISS": 1.92, "TASK": 0.24, "r²SCAN": 0.39}, "against amorphous InGaZnO₄": {"in the gap": ["HSE06", "HISS", "TASK", "r²SCAN"]}, "in_HSE06": {"both_charges_can_be_the_lowest": true, "mass_weighted_distortion_angstrom_root_u": 27.2, "note": "The two charges differ in their bonds, so the distortion and any relaxation energy include that rebonding, which may have a barrier.", "from the edges of amorphous InGaZnO₄, eV": {"over_valence": 1.38, "under_conduction": 1.25}, "from the edges of amorphous Al₂O₃, eV": {"over_valence": 1.31, "under_conduction": 4.13}}}, {"charges": "0/−1", "eV": {"HSE06": 0.78, "HISS": 1.26, "TASK": -0.28, "r²SCAN": -0.03}, "against amorphous InGaZnO₄": {"in the gap": ["HSE06", "HISS"], "under the valence edge": ["TASK", "r²SCAN"]}, "in_HSE06": {"both_charges_can_be_the_lowest": false, "mass_weighted_distortion_angstrom_root_u": 25.9, "note": "The two charges differ in their bonds, so the distortion and any relaxation energy include that rebonding, which may have a barrier.", "from the edges of amorphous InGaZnO₄, eV": {"over_valence": 0.78, "under_conduction": 1.84}, "from the edges of amorphous Al₂O₃, eV": {"over_valence": 0.71, "under_conduction": 4.72}, "at the fixed atoms of charge 0": {"vertical_level_eV": 2.99, "relaxation_energy_eV": 2.21}}}], "U = E(q+1) + E(q−1) − 2E(q), in eV, by q": {"0": {"HSE06": -1.2, "HISS": -1.32, "TASK": -1.04, "r²SCAN": -0.83}}, "charge_states": [{"charge": "+1", "formation_energy_eV": {"HSE06": -2.85, "HISS": -3.61, "r²SCAN": -2.12}, "in_HSE06": {"net_spin_moment_mu_B": 0, "atoms": [{"atom": "F271", "bonds_angstrom": {"In36": 2.216, "In33": 2.352}, "bond_angles_degrees": [98.3], "iao_charge": -0.56}, {"atom": "In36", "bonds_angstrom": {"O245": 2.085, "O206": 2.093, "O75": 2.116, "O261": 2.164, "F271": 2.216, "O70": 2.362}, "iao_charge": 1.22, "iao_charge_in_the_clean_stack": 1.18}, {"atom": "O242", "bonds_angstrom": {"O140": 1.461, "Zn57": 2.014, "In37": 2.25, "In30": 2.362}, "bond_angles_degrees": [69.0, 91.2, 109.5, 123.9, 124.0, 139.7], "iao_charge": -0.54, "iao_charge_in_the_clean_stack": -0.94}, {"atom": "Zn57", "bonds_angstrom": {"O242": 2.014, "O247": 2.069, "O127": 2.071, "O232": 2.073, "O100": 2.104}, "iao_charge": 1.53, "iao_charge_in_the_clean_stack": 1.54}, {"atom": "O140", "bonds_angstrom": {"O242": 1.461, "Zn60": 2.174, "In23": 2.284, "In30": 2.29}, "bond_angles_degrees": [74.4, 94.4, 115.3, 120.4, 123.7, 130.6], "iao_charge": -0.53, "iao_charge_in_the_clean_stack": -1.05}, {"atom": "O82", "bonds_angstrom": {"Al172": 1.877, "Al153": 1.957, "Al171": 1.988, "Al176": 2.163}, "bond_angles_degrees": [86.3, 90.8, 92.6, 92.7, 95.5, 176.5], "iao_charge": -0.87, "iao_charge_in_the_clean_stack": -0.87}, {"atom": "Al149", "bonds_angstrom": {"O105": 1.733, "O204": 1.751, "O134": 1.788, "O130": 1.797}, "bond_angles_degrees": [92.0, 100.5, 108.0, 114.3, 119.7, 121.4], "iao_charge": 1.3, "iao_charge_in_the_clean_stack": 1.29}], "new_bonds_angstrom": {"In33–F271": 2.35, "In36–F271": 2.22, "Zn57–O247": 2.07, "O82–Al176": 2.16, "O140–O242": 1.46}, "broken_bonds_angstrom": {"In36–O242": 3.35, "Zn57–O140": 2.86, "O82–Al149": 2.66}, "largest_move_of_a_host_atom_angstrom": {"within 5 Å": 1.28, "beyond": 0.26}, "included_correction_for_periodic_images_eV": 0.06, "near_atoms_angstrom": {"F271": [0.56, 0.15, 0.13], "In36": [-0.15, 0.06, 2.23], "In33": [-0.02, 2.39, -0.32], "O64": [-1.74, -1.79, -0.42], "Ga17": [-2.51, -0.21, -0.78], "O75": [-0.8, 1.97, 1.57], "In37": [1.77, -1.96, 0.14], "O243": [-2.02, 1.58, -0.73], "O261": [0.44, -1.97, 1.79], "O131": [-1.03, -0.54, -2.49], "O100": [1.97, -1.09, -1.85], "Zn57": [2.65, 0.72, -1.02], "Zn45": [0.59, 0.3, -2.87], "O247": [1.21, 1.88, -1.95], "O242": [2.87, -0.12, 0.79], "O245": [-2.08, -0.69, 2.34], "In29": [-1.69, -2.74, 1.36], "O206": [1.25, 1.25, 3.25], "In30": [3.15, 0.52, 3.05], "O70": [-0.05, -1.09, 4.29], "O140": [4.29, -0.1, 1.17], "O127": [3.74, 2.38, -0.43], "O232": [4.54, 0.45, -1.84], "In23": [-5.42, 1.41, 0.04], "Zn60": [-5.36, -1.77, 0.82], "O130": [2.77, 1.15, 5.79], "Al149": [2.85, 1.42, 7.57], "O105": [3.44, 3.04, 7.36], "O134": [1.35, 1.31, 8.54], "O204": [3.91, 0.11, 8.05], "Al171": [1.74, 1.03, 10.4], "Al172": [4.27, 0.0, 9.83], "O82": [3.58, 1.72, 10.11], "Al153": [5.36, 2.51, 9.87], "Al176": [4.0, 1.77, 12.23]}}, "change of HSE06's formation energy in a cell of twice the area, eV": 0.02, "higher_forms_without_the_electronic_search": {"HSE06": [{"eV_higher": 0.22, "net_spin_moment_mu_B": 0, "new_bonds_angstrom": {"In21–O72": 2.33, "In30–O237": 2.32, "In33–F271": 2.26, "In36–F271": 2.19, "In39–O117": 2.29, "Zn50–F271": 2.21, "Zn56–O224": 2.15, "Zn56–F271": 2.14, "O75–O237": 1.46}, "broken_bonds_angstrom": {"In21–O237": 3.49, "In33–O237": 3.22, "In36–O75": 3.8, "In39–O72": 3.21, "Zn50–O75": 3.76, "Zn56–O237": 2.71}}], "r²SCAN": [{"eV_higher": 0.09, "net_spin_moment_mu_B": 0, "new_bonds_angstrom": {"In30–O237": 2.32, "In33–O242": 2.46, "In33–F271": 2.27, "In36–F271": 2.18, "In39–O117": 2.29, "Zn50–F271": 2.18, "Zn56–O224": 2.14, "Zn56–F271": 2.13, "O75–O237": 1.49}, "broken_bonds_angstrom": {"In21–O237": 3.47, "In33–O237": 3.26, "In36–O75": 3.83, "In39–O72": 3.16, "Zn50–O75": 3.73, "Zn56–O237": 2.71}}, {"eV_higher": 0.4, "net_spin_moment_mu_B": 0, "new_bonds_angstrom": {"Ga13–O78": 1.81, "Ga13–O140": 1.89, "Ga18–O193": 1.9, "In29–F271": 2.35, "In36–F271": 2.23, "Zn43–O129": 1.98, "Zn43–F271": 2.08, "Zn44–O104": 2.11, "Zn57–O247": 2.1, "O70–O245": 1.48}, "broken_bonds_angstrom": {"Ga13–O95": 3.39, "Ga13–O129": 3.06, "Ga13–O245": 4.74, "Ga18–O78": 3.39, "In29–O104": 2.92, "In29–O245": 3.98, "In36–O70": 3.0, "Zn43–O70": 2.82, "Zn57–O140": 3.47, "Zn60–O68": 3.37}}, {"eV_higher": 0.73, "net_spin_moment_mu_B": 0, "new_bonds_angstrom": {"Ga17–F271": 1.95, "In29–F271": 2.17, "In35–O64": 2.12, "In39–O117": 2.31, "Zn58–O257": 2.05, "O64–O231": 1.54}, "broken_bonds_angstrom": {"Ga17–O64": 3.84, "In29–O64": 3.0, "In39–O72": 3.07, "Zn58–O243": 2.8}}, {"eV_higher": 2.02, "net_spin_moment_mu_B": 0, "new_bonds_angstrom": {"Ga13–F271": 1.9, "In23–F271": 2.37, "In24–O258": 2.22, "Zn41–O258": 2.05, "Zn50–F271": 2.02}, "broken_bonds_angstrom": {"Ga13–O258": 4.05, "Zn41–O81": 2.86, "Zn50–O258": 2.92}}, {"eV_higher": 2.88, "net_spin_moment_mu_B": 0, "new_bonds_angstrom": {"Ga13–F271": 1.93, "Zn50–F271": 1.94}, "broken_bonds_angstrom": {"Zn50–O75": 3.04, "Zn50–O243": 2.85}}]}}, {"charge": "0", "formation_energy_eV": {"HSE06": -0.88, "HISS": -1.03, "r²SCAN": -1.31}, "in_HSE06": {"net_spin_moment_mu_B": 1, "atoms": [{"atom": "F271", "bonds_angstrom": {"In36": 2.195, "In33": 2.378}, "bond_angles_degrees": [96.3], "iao_charge": -0.54}, {"atom": "O140", "bonds_angstrom": {"Zn60": 2.024, "In30": 2.156, "In23": 2.166}, "bond_angles_degrees": [100.5, 121.3, 132.3], "iao_charge": -0.73, "iao_charge_in_the_clean_stack": -1.05}, {"atom": "O242", "bonds_angstrom": {"Zn57": 1.929, "In37": 2.121, "In30": 2.159}, "bond_angles_degrees": [97.0, 127.9, 128.7], "iao_charge": -0.82, "iao_charge_in_the_clean_stack": -0.94}, {"atom": "In36", "bonds_angstrom": {"O245": 2.101, "O206": 2.116, "O75": 2.128, "O261": 2.171, "F271": 2.195, "O70": 2.395}, "iao_charge": 1.21, "iao_charge_in_the_clean_stack": 1.18}, {"atom": "Zn57", "bonds_angstrom": {"O242": 1.929, "O232": 2.055, "O127": 2.065, "O247": 2.119, "O100": 2.159}, "iao_charge": 1.53, "iao_charge_in_the_clean_stack": 1.54}, {"atom": "O82", "bonds_angstrom": {"Al172": 1.88, "Al153": 1.964, "Al171": 2.003, "Al176": 2.144}, "bond_angles_degrees": [86.8, 90.9, 92.5, 92.8, 95.5, 176.6], "iao_charge": -0.87, "iao_charge_in_the_clean_stack": -0.87}, {"atom": "Al149", "bonds_angstrom": {"O105": 1.733, "O204": 1.753, "O130": 1.773, "O134": 1.785}, "bond_angles_degrees": [91.0, 99.8, 108.5, 115.8, 118.6, 121.5], "iao_charge": 1.31, "iao_charge_in_the_clean_stack": 1.29}], "new_bonds_angstrom": {"In33–F271": 2.38, "In36–F271": 2.2, "Zn57–O247": 2.12, "O82–Al176": 2.14}, "broken_bonds_angstrom": {"In36–O242": 2.79, "Zn57–O140": 2.84, "O82–Al149": 2.61}, "largest_move_of_a_host_atom_angstrom": {"within 5 Å": 0.73, "beyond": 0.27}, "hirshfeld_spins": {"O140": 0.54, "O242": 0.37}, "hyperfine_couplings_MHz": [{"atom": "O140", "isotope": "O-17", "isotropic": -76.1, "principal_values": [-262.9, 16.8, 17.9]}, {"atom": "O242", "isotope": "O-17", "isotropic": -63.7, "principal_values": [-196.8, 2.4, 3.2]}, {"atom": "F271", "isotope": "F-19", "isotropic": 41.4, "principal_values": [3.9, 4.3, 116.0]}, {"atom": "O95", "isotope": "O-17", "isotropic": -6.3, "principal_values": [-15.9, -1.6, -1.4]}], "included_correction_for_periodic_images_eV": 0.0, "near_atoms_angstrom": {"F271": [0.0, 0.0, 0.0], "In36": [-0.09, 0.05, 2.19], "In33": [-0.01, 2.36, -0.31], "O242": [2.34, -0.05, 0.82], "Ga17": [-2.38, -0.2, -0.8], "In37": [1.72, -1.97, 0.14], "O75": [-0.76, 1.98, 1.59], "O243": [-2.03, 1.64, -0.75], "O131": [-1.04, -0.53, -2.47], "O261": [0.38, -2.03, 1.81], "O64": [-1.9, -1.93, -0.51], "Zn45": [0.63, 0.27, -2.8], "O100": [1.97, -1.1, -1.86], "O247": [1.25, 1.86, -1.91], "Zn57": [2.72, 0.7, -0.92], "O245": [-2.05, -0.69, 2.34], "In29": [-1.7, -2.73, 1.34], "O206": [1.29, 1.22, 3.29], "In30": [3.19, 0.47, 2.73], "O70": [-0.04, -1.09, 4.3], "O127": [3.78, 2.39, -0.41], "O140": [4.53, -0.07, 1.13], "O232": [4.54, 0.45, -1.85], "In23": [-5.35, 1.44, 0.05], "Zn60": [-5.3, -1.69, 0.82], "O130": [2.79, 1.19, 5.87], "Al149": [2.87, 1.44, 7.63], "O105": [3.5, 3.04, 7.4], "O134": [1.36, 1.33, 8.57], "O204": [3.91, 0.1, 8.08], "Al171": [1.73, 1.03, 10.41], "Al172": [4.28, 0.0, 9.85], "O82": [3.59, 1.73, 10.12], "Al153": [5.37, 2.51, 9.87], "Al176": [4.0, 1.78, 12.23]}}, "change of HSE06's formation energy in a cell of twice the area, eV": -0.01, "higher_forms_without_the_electronic_search": {"r²SCAN": [{"eV_higher": 1.31, "net_spin_moment_mu_B": 1, "new_bonds_angstrom": {"Ga13–F271": 1.89, "Zn41–O258": 2.0, "Zn50–F271": 1.96}, "broken_bonds_angstrom": {"Ga13–O258": 3.33, "Zn41–O81": 3.05, "Zn50–O75": 2.93, "Zn50–O243": 2.7}}]}}, {"charge": "−1", "formation_energy_eV": {"HSE06": -0.1, "HISS": 0.22, "r²SCAN": -1.34}, "in_HSE06": {"net_spin_moment_mu_B": 0, "atoms": [{"atom": "F271", "bonds_angstrom": {"In36": 2.149, "Zn56": 2.174, "In33": 2.211}, "bond_angles_degrees": [95.7, 98.7, 120.8], "iao_charge": -0.59}, {"atom": "In21", "bonds_angstrom": {"O110": 2.093, "O203": 2.108, "O265": 2.127, "O67": 2.154, "O75": 2.22}, "iao_charge": 1.22, "iao_charge_in_the_clean_stack": 1.21}, {"atom": "O237", "bonds_angstrom": {"Zn54": 1.955, "Zn41": 1.971, "In30": 2.169, "In23": 2.192}, "bond_angles_degrees": [94.1, 100.6, 106.3, 112.9, 118.3, 121.9], "iao_charge": -1.07, "iao_charge_in_the_clean_stack": -1.1}, {"atom": "In33", "bonds_angstrom": {"O247": 2.01, "O75": 2.122, "O67": 2.158, "O243": 2.171, "F271": 2.211}, "iao_charge": 1.14, "iao_charge_in_the_clean_stack": 1.1}, {"atom": "In36", "bonds_angstrom": {"O206": 2.117, "O245": 2.127, "O242": 2.129, "O261": 2.148, "F271": 2.149, "O70": 2.259}, "iao_charge": 1.2, "iao_charge_in_the_clean_stack": 1.18}, {"atom": "O75", "bonds_angstrom": {"Zn56": 1.988, "Zn54": 2.085, "In33": 2.122, "In21": 2.22}, "bond_angles_degrees": [94.9, 98.7, 101.2, 108.0, 124.2, 125.0], "iao_charge": -1.08, "iao_charge_in_the_clean_stack": -1.03}, {"atom": "Zn41", "bonds_angstrom": {"O103": 1.967, "O237": 1.971, "O248": 1.972, "O90": 2.034}, "bond_angles_degrees": [88.7, 91.1, 97.6, 117.5, 128.7, 130.7], "iao_charge": 1.53, "iao_charge_in_the_clean_stack": 1.54}, {"atom": "O81", "bonds_angstrom": {"Ga1": 1.846, "Ga10": 1.868, "Zn53": 1.929}, "bond_angles_degrees": [99.4, 119.4, 125.0], "iao_charge": -0.93, "iao_charge_in_the_clean_stack": -0.98}], "new_bonds_angstrom": {"Ga6–O258": 2.22, "In21–O75": 2.22, "In23–O237": 2.19, "In30–O237": 2.17, "In33–F271": 2.21, "In36–F271": 2.15, "Zn41–O237": 1.97, "Zn54–O75": 2.08, "Zn56–O224": 2.18, "Zn56–F271": 2.17, "O82–Al176": 2.16}, "broken_bonds_angstrom": {"In21–O237": 4.89, "In33–O237": 4.53, "In36–O75": 4.08, "Zn41–O81": 3.49, "Zn41–O132": 3.0, "Zn50–O75": 3.55, "Zn54–O248": 2.67, "Zn56–O237": 3.92}, "largest_move_of_a_host_atom_angstrom": {"within 5 Å": 2.95, "beyond": 1.08}, "included_correction_for_periodic_images_eV": 0.04, "near_atoms_angstrom": {"O242": [1.49, 0.02, 0.67], "F271": [-0.74, 1.62, 1.43], "In36": [0.14, -0.13, 2.31], "O64": [-1.68, -1.68, -0.32], "In33": [0.02, 2.44, -0.47], "Ga17": [-2.5, -0.11, -0.71], "In37": [1.62, -2.06, 0.22], "O131": [-1.03, -0.47, -2.43], "O243": [-2.02, 1.74, -0.67], "O100": [1.91, -1.15, -1.82], "Zn45": [0.7, 0.24, -2.81], "O261": [0.36, -2.24, 1.93], "Zn57": [3.0, 0.28, -0.66], "O247": [0.99, 1.99, -2.18], "O245": [-1.94, -0.6, 2.37], "In29": [-1.8, -2.66, 1.48], "O203": [0.58, -3.49, -0.82], "O206": [1.2, 1.38, 3.33], "O75": [0.86, 3.68, 1.04], "Zn56": [0.19, 3.03, 2.8], "In30": [3.17, 0.87, 2.55], "O70": [0.01, -1.07, 4.36], "O67": [-0.33, 4.36, -1.4], "Zn54": [2.87, 3.71, 0.46], "O110": [-1.09, -4.68, 1.5], "O237": [3.95, 2.73, 1.76], "In21": [0.38, -5.34, 0.17], "In23": [5.38, 1.74, 0.41], "O265": [2.36, 5.33, -0.52], "Ga1": [3.82, -4.17, 1.83], "Zn53": [4.51, -1.64, 3.77], "Ga10": [-4.26, -3.37, 3.12], "O81": [4.88, -3.43, 3.15], "O90": [3.31, 4.24, 4.28], "Zn41": [4.8, 4.09, 2.91], "O248": [4.77, 5.34, 1.39], "O103": [-4.87, 3.83, 4.34]}}, "higher_forms_without_the_electronic_search": {"HSE06": [{"eV_higher": 0.06, "net_spin_moment_mu_B": 0, "new_bonds_angstrom": {"Ga17–F271": 2.0, "In36–F271": 2.21, "O82–Al176": 2.12}, "broken_bonds_angstrom": {"O82–Al149": 2.61}}], "r²SCAN": [{"eV_higher": 0.13, "net_spin_moment_mu_B": 0, "new_bonds_angstrom": {"Ga17–F271": 2.0, "In36–F271": 2.22, "O82–Al176": 2.16}, "broken_bonds_angstrom": {"O82–Al149": 2.59}}, {"eV_higher": 0.52, "net_spin_moment_mu_B": 0, "new_bonds_angstrom": {"Ga13–F271": 2.07, "In23–F271": 2.25, "In30–O258": 2.24, "In33–O127": 2.42, "Zn41–O258": 1.98, "Zn50–F271": 2.16, "Zn54–O258": 1.98}, "broken_bonds_angstrom": {"Ga13–O258": 4.06, "In23–O127": 2.69, "In33–O243": 3.0, "Zn41–O81": 3.49, "Zn41–O132": 2.94, "Zn50–O258": 4.59}}, {"eV_higher": 0.68, "net_spin_moment_mu_B": 0, "new_bonds_angstrom": {"In21–O75": 2.11, "In30–O237": 2.1, "In33–O242": 2.39, "In36–F271": 2.09, "Zn48–O67": 2.05, "Zn50–F271": 2.11, "O82–Al176": 2.12}, "broken_bonds_angstrom": {"In21–O237": 4.08, "In30–O242": 2.96, "In33–O237": 3.65, "In36–O75": 4.05, "Zn50–O75": 2.48, "O82–Al149": 2.64}}, {"eV_higher": 1.01, "net_spin_moment_mu_B": 0, "new_bonds_angstrom": {"Ga2–O237": 1.93, "In21–O75": 2.13, "In33–F271": 2.36, "In36–F271": 2.06, "Zn48–O67": 1.92, "Zn57–O247": 2.09, "O82–Al176": 2.13}, "broken_bonds_angstrom": {"In21–O67": 3.11, "In33–O237": 3.73, "In36–O75": 4.28, "Zn48–O247": 3.06, "O82–Al149": 2.61}}, {"eV_higher": 1.38, "net_spin_moment_mu_B": 0, "new_bonds_angstrom": {"Ga6–O258": 1.89, "Ga13–F271": 1.97, "Ga14–O266": 2.04, "In23–F271": 2.41, "Zn41–O258": 2.13, "Zn50–F271": 1.97}, "broken_bonds_angstrom": {"Ga6–O266": 3.7, "Ga13–O258": 3.62, "In30–O242": 2.77, "Zn41–O81": 2.51, "Zn50–O243": 2.55, "Zn50–O258": 3.16}}]}}], "agreement_of_the_functionals": {"formation_energies_of_one_sign": "2 of 3"}, "run_times": ["r²SCAN relaxation in our DFT code, 27 runs (270 to 271 atoms): 71 to 587 s each on 16 vCPUs (AMD EPYC).", "search of the defect's forms with the learned potential PET-MAD, 2 runs (271 atoms): 485 to 718 s each on 16 vCPUs (AMD EPYC).", "r²SCAN single point with a search for lower states in our DFT code, 5 runs (270 to 271 atoms): 135 to 276 s each on 16 vCPUs (AMD EPYC).", "r²SCAN rough single points on the proposed forms in our DFT code, 4 runs (271 atoms): 70 to 159 s each on 16 vCPUs (AMD EPYC).", "relaxations with a learned potential, and not DFT, 4 runs (271 atoms): 10 to 19 s each on one shared H100.", "HSE06 relaxation in our DFT code, 3 runs (270 to 271 atoms): 19 to 38 s each on one H200.", "HSE06 single point with a search for lower states in our DFT code, 4 runs (270 to 271 atoms): 34 to 41 s each on one H200.", "HSE06 relaxation in our DFT code, 6 runs (271 to 541 atoms): 21 to 87 s each on one H100.", "HSE06 relaxation in our DFT code (271 atoms): 524 s on 16 vCPUs (AMD EPYC).", "HISS single point with a search for lower states in our DFT code, 4 runs (270 to 271 atoms): 52 to 78 s each on one H100.", "TASK single point with a search for lower states in our DFT code, 3 runs (271 atoms): 13 to 29 s each on one H100.", "TASK single point with a search for lower states in our DFT code (270 atoms): 129 s on 16 vCPUs (AMD EPYC).", "HSE06 single point with a search for lower states in our DFT code (271 atoms): 39 s on one H100.", "HSE06 relaxation in our DFT code (540 atoms): 555 s on 60 vCPUs (Intel Xeon)."]}